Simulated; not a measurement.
{"formula": "Ba2Cu2US5", "space_group": "C2/m", "property": "dielectric response", "method": {"name": "r²SCAN finite displacements for the vibrations and the Born charges, by forces and Berry phases, and HSE06 perturbation theory for the electronic permittivity, at 0 K, in its magnetic order", "program": "dft", "known_error": "In our tests of this method on magnetic insulators in which HSE06 gave a value, most of them with a U, the electronic permittivity was typically 5% from the measured one (12 crystals, whose mean errors reached 10%), and the static one typically 7% (15, many measured at room temperature, whose mean errors reached 21%)."}, "notes": ["Perturbation theory here doesn't take r²SCAN with spin, so the electronic permittivity is HSE06's, on the same structure.", "The indices and the reflectance, at normal incidence, hold well below the gap and above the vibrations, and the polarisability is by Clausius and Mossotti's relation. A single permittivity is a mean over directions, and the single index and the reflectance follow from the mean electronic permittivity. The principal indices are listed lowest first, and the birefringence is their spread.", "Tensors have x along a and y in the plane of a and b, and a Born tensor is that of the atom at its site's listed position, with a row for each direction of the field. An element's sites are numbered in the structure's order.", "The listed frequencies are harmonic, at Γ and transverse, with each degenerate set given once. Stability away from Γ wasn't calculated.", "The values leave out spin–orbit coupling.", "The remaining notes are on the crystal's structure and ground state.", "A partly filled 5f shell has several states in r²SCAN, and a calculation can end in one that is up to 0.1 eV per atom above the lowest, with another gap and another ranking of the magnetic orders.", "The ground state's moments on uranium are the spins alone, without the orbital moments that spin–orbit coupling brings. The real moments on uranium, and their order, may be quite different, or they may vanish.", "r²SCAN puts the filled 5f levels of uranium too high and the empty ones too low, so the real gap may be much wider than r²SCAN's.", "r²SCAN can choose the wrong magnetic order, or give one to a crystal that really has none."], "caution": "Some of these results are doubtful; see the notes after them.", "structure": {"cell": {"a": 13.632, "b": 4.087, "c": 9.367, "beta": 115.99}, "sites": [["Ba", "4i", 0.1765, 0, 0.6991], ["Cu", "4i", 0.4474, 0, 0.7022], ["U", "2a", 0, 0, 0], ["S", "2d", 0, 0.5, 0.5], ["S", "4i", 0.1433, 0, 0.3071], ["S", "4i", 0.3888, 0, 0.0653]], "relaxed_in": "r²SCAN", "starting_structure": "a calculated one from the Materials Project"}, "values": {"static_permittivity": 13.4, "electronic_permittivity": 6.05, "ionic_permittivity": 7.37, "refractive_index": 2.46, "principal_refractive_indices": [2.32, 2.513, 2.54], "birefringence": 0.22, "reflectance_below_the_gap": 0.178, "electronic_polarisability_Å3_per_formula_unit": 35.1, "static_permittivity_tensor": [[11.9, 0, -0.2], [0, 14.1, 0], [-0.2, 0, 14.3]], "electronic_permittivity_tensor": [[5.46, 0, -0.26], [0, 6.45, 0], [-0.26, 0, 6.24]], "born_charges_e": [{"site": "Ba", "mean": 2.92, "tensor": [[3.34, 0, 0.36], [0, 2.63, 0], [0.47, 0, 2.77]]}, {"site": "Cu", "mean": 0.54, "tensor": [[0.52, 0, -0.18], [0, 0.51, 0], [-0.43, 0, 0.6]]}, {"site": "U", "mean": 4.0, "tensor": [[2.04, 0, -0.2], [0, 5.6, 0], [0.07, 0, 4.37]]}, {"site": "S1", "mean": -2.25, "tensor": [[-2.17, 0, -0.21], [0, -2.04, 0], [0.07, 0, -2.55]]}, {"site": "S2", "mean": -2.03, "tensor": [[-1.63, 0, -0.16], [0, -1.66, 0], [-0.6, 0, -2.79]]}, {"site": "S3", "mean": -2.31, "tensor": [[-2.16, 0, 0.19], [0, -3.27, 0], [0.49, 0, -1.49]]}], "infrared_active_frequencies_cm-1": [65, 66, 85, 88, 98, 123, 183, 187, 187, 215, 233, 238, 247, 265, 337], "permittivity_that_each_adds": [0.15, 1.23, 0.48, 0.03, 0.86, 0.0, 0.01, 2.32, 0.43, 0.89, 0.04, 0.56, 0.04, 0.29, 0.03], "other_optical_frequencies_cm-1": [66, 73, 89, 94, 108, 155, 193, 198, 227, 231, 257, 301], "highest_polar_longitudinal_frequency_cm-1": 342}, "ground_state": {"method": "r²SCAN", "program": "dft", "energy_above_hull_meV_per_atom": 0, "magnetic_order": "ferromagnetic", "kind_of_order_is_decided_in_this_method": false}, "notes_on_the_results": {"notes": ["Of the 7.37 that the ions add to the mean permittivity, 2.32 comes from the vibration at 187 cm⁻¹ (kinetic energy 82% S and 13% U), 1.23 from that at 66 cm⁻¹ (56% Ba, 19% U, 14% S and 11% Cu) and 0.89 from that at 215 cm⁻¹ (77% S and 16% U). The lowest vibration that adds 0.1 or more is at 65 cm⁻¹ (52% Ba, 28% U and 11% S), and adds 0.15. The polar vibrations' mean frequency, weighted by what each adds and taken over inverse squares, is 111 cm⁻¹.", "The lowest optical vibration's kinetic energy is 52% Ba, 28% U and 11% S, and the highest one's 91% S.", "Where the gap without exact exchange is narrow or closed, as it is here, HSE06's electronic permittivity can be far off.", "The structure's symmetry forbids piezoelectricity.", "For comparison, the crystal was relaxed again and calculated wholly in PBEsol, with a U of 4 eV on uranium. Its volume there is 4.2% smaller. Its gap on the k-mesh is then 0.67 eV. That gives a mean electronic permittivity of 7.71 and a static one of 15.1, with the lowest vibration at 65 cm⁻¹. That relaxation, and any run in PBEsol with phonons or Berry phases, count in this record's times, but not in its values.", "The first run for the vibrations ended in a higher state of the electrons than the relaxed crystal's, as did one or more of those for the Born charges. All were repeated from electrons that have the relaxed crystal's energy, and the first runs count only in this record's times.", "HSE06's response is for a state of the electrons 1.0 meV per atom above that of its single point, whose electronic permittivity may differ.", "The remaining notes are on the crystal's structure and ground state.", "The magnetic order is undecided, since the lowest states are too close to rank with confidence.", "The magnetic order is in doubt, since the runs that ranked the orders may have filled the orbitals differently."]}, "run_times": {"this_property": ["r²SCAN finite-difference Γ-point phonons with their ground state (10 atoms, 189 k-points, spin-polarised): 14 min on 16 vCPUs (AMD EPYC).", "r²SCAN finite-difference Γ-point phonons with their ground state, after 2 single points that found their start (10 atoms, 189 k-points, spin-polarised): 14 min on 16 vCPUs (Intel Xeon).", "r²SCAN single point with Berry-phase polarisation, 20 runs (10 atoms, 9×9×9 k-mesh, spin-polarised): 3.6 to 13 min each on 16 vCPUs (AMD EPYC), summing to 2.6 h.", "r²SCAN single point with Berry-phase polarisation (10 atoms, 9×9×9 k-mesh, spin-polarised): 23 min on 32 vCPUs (AMD EPYC).", "r²SCAN series of single points with Berry-phase polarisation, all started from the first one's electrons, 4 runs (10 atoms, 9×9×9 k-mesh, spin-polarised): from 18 min (4 cells) to 29 min (7 cells) on 16 vCPUs (Intel Xeon), summing to 1.7 h.", "HSE06 single point (10 atoms, 36 k-points, spin-polarised): 7.2 min on 16 vCPUs (AMD EPYC).", "HSE06 DFPT permittivity and Born charges with their ground state (10 atoms, 36 k-points, 128-point k-mesh for the field's response in a reduced basis, 240-point k-mesh for the sum of the electric susceptibility, 18-point k-mesh for the exact exchange in that response, spin-polarised): 80 min on 32 vCPUs (Intel Xeon).", "PBEsol+U single point, 4 runs (10 atoms, spin-polarised): from 10 s (24 k-points, light settings) to 65 s (48 k-points) on 4 vCPUs (AMD EPYC), summing to 2.5 min.", "PBEsol+U single point, 2 runs (10 atoms, spin-polarised): 41 s (48 k-points) and 80 s (192 k-points) on 16 vCPUs (AMD EPYC).", "PBEsol+U search for the lowest filling of the orbitals, 2 runs (10 atoms, spin-polarised, light settings): 17 s (12 k-points) and 4.3 min (16 k-points) on 4 vCPUs (AMD EPYC).", "PBEsol+U relaxation, 3 runs (10 atoms, spin-polarised): from 1.8 min (84 k-points, 5 steps) to 3.2 min (108 k-points, 9 steps) on 16 vCPUs (AMD EPYC), summing to 7.4 min.", "PBEsol+U single point with band energies, 3 runs (10 atoms, 192 k-points, spin-polarised): from 36 s (bands at 15 k-points) to 49 s (bands at 38 k-points) on 16 vCPUs (AMD EPYC), summing to 2.2 min.", "PBEsol+U DFPT Γ-point phonons, permittivity and Born charges with their ground state (10 atoms, 192 k-points, 384-point k-mesh for the field's response in a reduced basis, 960-point k-mesh for the sum of the electric susceptibility, spin-polarised): 43 min on 16 vCPUs (AMD EPYC).", "Together these used 148 vCPU-hours."]}}